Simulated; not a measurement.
{"formula": "AgSn2Sb", "space_group": "R-3m", "property": "electric field gradients and quadrupole couplings", "method": {"name": "r²SCAN+rVV10", "program": "dft", "known_error": "In our tests on 74 crystals, 83 quadrupole couplings of various elements lay typically 10% from the measured ones, and within 25% four times in five, though small ones can be far off."}, "notes": ["The gradients are for atoms at rest. Vzz is the tensor's principal value of largest size. A coupling is the size of eQVzz/h, for the isotope's tabulated quadrupole moment Q (Stone, IAEA, INDC(NDS)-0833, 2021).", "Spin–orbit coupling is left out, which can move the gradients at and beside Sn and Sb. In our tests it moved some heavy elements' by next to nothing, and Bi's in Bi₂Se₃ by over half."], "caution": "Some of these results are doubtful; see the notes after them.", "structure": {"cell": {"a": 4.211, "c": 20.105}, "sites": [["Ag", "3a", 0, 0, 0], ["Sn", "6c", 0, 0, 0.2574], ["Sb", "3b", 0, 0, 0.5]], "relaxed_in": "r²SCAN+rVV10", "starting_structure": "a calculated one from the Alexandria database"}, "values": {"sites": {"Ag": {"Vzz_1e21_V_per_m2": 1.4, "asymmetry": 0.0}, "Sn": {"Vzz_1e21_V_per_m2": 1.23, "asymmetry": 0.0}, "Sb": {"Vzz_1e21_V_per_m2": 4.65, "asymmetry": 0.0, "Vzz_axis": "along c", "isotope": "121Sb", "quadrupole_coupling_size_MHz": 61.0, "highest_NQR_line_MHz": 18.3}}}, "ground_state": {"method": "r²SCAN+rVV10", "program": "dft", "energy_above_hull_meV_per_atom": 116, "magnetic_order": "none"}, "notes_on_the_results": {"notes": ["By Löwdin's projections, Sb's p orbital along the axis of Vzz holds 1.06 electrons, and the two across it 1.10 each on average. These counts move charge from anions to cations, so they compare only between sites with like neighbours, and to about 0.03 electron. In our tests an imbalance of under 0.2 electron followed the gradient poorly.", "At Ag and Sn, a coarser mesh of k-points may change the gradient by up to a quarter, or by 0.04 × 10²¹ V/m² where it is small."]}, "run_times": {"this_property": ["r²SCAN+rVV10 single point with electric field gradients, 2 runs (4 atoms): 8 s (4,000 k-points) and 16 s (10,976 k-points) on 16 vCPUs.", "r²SCAN+rVV10 single point (4 atoms, 2,048 k-points): 41 s on 4 vCPUs (Intel Xeon).", "Together these used 9.1 vCPU-minutes."]}}